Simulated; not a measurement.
{"formula": "SrRhPt", "space_group": "Imma", "property": "plasma frequency and Fermi velocity", "method": {"name": "r²SCAN", "program": "The DFT code and BoltzTraP2 26.3.1", "known_error": "In our tests on 28 metals, its plasma frequencies missed the measured ones by 13% in the median and were mostly too high, most of all in the magnets Fe and FeSn, at 1.7 and 2.6 times the measured."}, "notes": ["BoltzTraP2 interpolated the bands from 677 irreducible k-points. The sums over the Fermi surface are at 300 K, without spin–orbit coupling. The plasma frequency is Drude's, unscreened. All electrons are taken to have one mean free path λ, which isn't calculated. Correlations that make electrons heavier are left out."], "structure": {"cell": {"a": 5.46, "b": 5.47, "c": 7.77}, "sites": [["Sr", "4e", 0, 0.25, 0.6241], ["Rh", "4c", 0.25, 0.25, 0.25], ["Pt", "4a", 0, 0, 0]], "relaxed_in": "r²SCAN", "starting_structure": "a calculated one from the Alexandria database"}, "values": {"plasma_frequency_eV": 4.29, "rms_fermi_velocity_1e5_m_per_s": 5.22, "resistivity_times_mean_free_path_1e-16_ohm_m2": 15.2, "lowest_plasma_frequency_eV": 4.13, "highest_plasma_frequency_eV": 4.51, "resistivity_times_mean_free_path_along_best_axis_1e-16_ohm_m2": 14.2, "resistivity_times_mean_free_path_along_worst_axis_1e-16_ohm_m2": 16.1}, "ground_state": {"method": "r²SCAN", "program": "dft", "energy_above_hull_meV_per_atom": 0, "magnetic_order": "none"}, "notes_on_the_results": {"notes": ["The plasma frequency is 4.51 eV along a, 4.21 along c and 4.13 along b, with a root mean square of 4.29. On their own k-mesh, these sums have 0.50 states per eV and atom at the Fermi level.", "The resistivity times λ is 14.2 × 10⁻¹⁶ Ω m² along a, 15.2 along c and 16.1 along b, with a harmonic mean of 15.2."]}, "run_times": {"this_property": ["r²SCAN single point with band energies (6 atoms, 7×7×7 k-mesh, bands at 102 k-points): 16 s on 4 vCPUs (AMD EPYC).", "r²SCAN single point with band energies, 4 runs (6 atoms, 7×7×7 k-mesh): from 7 s (bands at 280 k-points) to 10 s (bands at 320 k-points) on 16 vCPUs (AMD EPYC), summing to 35 s.", "BoltzTraP2, band interpolation and Boltzmann transport, 3 runs (6 atoms, 7 bands): from 7 s (102 irreducible k-points) to 10 s (677 irreducible k-points) on 4 vCPUs (Intel Xeon), summing to 24 s.", "Together these used 12 vCPU-minutes."]}}